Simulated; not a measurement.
{"formula": "Sr2RuNbO6", "space_group": "I4/m", "property": "optical response and colour of a metal", "method": {"name": "r²SCAN", "program": "dft", "known_error": "In our tests on 21 metals, its reflectance near 633 nm missed the measured one by 4 percentage points in the median, but by 19 to 28 in copper, TiN and AuAl₂, and in an earlier test by 38 in VN."}, "notes": ["The spectrum is that of independent particles, without local fields or spin–orbit coupling. The free electrons' damping isn't calculated, but taken as 0.1 eV. The transitions between bands are smeared by 0.1 eV, and their lifetimes, which would smooth peaks and dips, are left out.", "A reflectance is a flat surface's at normal incidence, and the colour is that of its mirror reflection in daylight. They and ε are means over polarisations. The film is free-standing and has that mean ε, and the sunlight is AM1.5G. The sphere is far smaller than the wavelength, and a value for a range is a mean over photon energy. The dip is the lowest clear local minimum from 390 to 750 nm, and its place is only rough.", "These are the figures of the magnetic order that is given, and can change much with that order. The plasma energy and colour can be far off if the moments are false.", "The lowest plasmon is taken as the first energy at which ε₁ rises through zero with an ε₂ under 2, or under 5 if that zero is sharp. The strongest peak of energy loss can lie far higher.", "The remaining notes are on the crystal's structure and ground state.", "Without a U, r²SCAN can turn an insulating oxide or halide with moments into a metal.", "r²SCAN can give a metal moments that are too large, or that the real one lacks, and can choose the wrong order."], "caution": "The crystal's structure or ground state is in some doubt; see the notes after the results.", "values": {"unscreened_plasma_energy_of_free_electrons_eV": 2.14, "least_unscreened_plasma_energy_over_polarisations_eV": 1.88, "polarisation_of_plasmon_and_onset": "across c", "lowest_plasmon_eV": 0.92, "interband_onset_eV": null, "width_of_clear_window_above_plasmon_eV": 1.01, "reflectance_percent": {"450 nm": 27, "550 nm": 30, "633 nm": 28, "650 nm": 26}, "permittivity_at_633_nm": {"ε1": 10, "ε2": 1.2}, "dip_in_reflectance": {"wavelength_nm": 490, "reflectance_percent": 18}, "interband_ε2": {"0.5 eV": 0.54, "0.75 eV": 0.14, "1 eV": 0.05, "1.25 eV": 0.02, "1.5 eV": 0.01, "2 eV": 2.0, "3 eV": 6.2, "5 eV": 3.5}, "colour_CIELAB": {"L*": 60, "a*": 5, "b*": 5, "C*": 7}, "sunlight_absorbed_by_an_opaque_piece_percent": 76, "daylight_through_a_10_nm_film_percent": 55, "width_of_hyperbolic_range_eV": 0.09, "absorption_of_a_small_sphere_in_water_um2_per_um3": {"400 to 700 nm": 11, "700 to 1350 nm": 0.84}, "mean_interband_ε2_from_800_to_2500_nm": 0.1}, "structure": {"cell": {"a": 5.59, "c": 8.038}, "sites": [["Sr", "4d", 0, 0.5, 0.25], ["Ru", "2a", 0, 0, 0], ["Nb", "2b", 0, 0, 0.5], ["O", "4e", 0, 0, 0.2535], ["O", "8h", 0.2185, 0.2851, 0]], "relaxed_in": "r²SCAN", "starting_structure": "a calculated one, made by putting other elements into a structure from the Materials Project or the Crystallography Open Database and relaxing it with the learned potential PET-OMat"}, "ground_state": {"method": "r²SCAN", "program": "dft", "energy_above_hull_meV_per_atom": 7, "magnetic_order": "ferromagnetic"}, "notes_on_the_results": {"notes": ["The free electrons' plasma energy is 2.14 eV (2.3 across c and 1.9 along c). The plasmon is given for light polarised across c, where the crystal conducts best. With the transitions between bands, the lowest plasmon lies at 0.92 eV, where that polarisation's ε₁ rises through zero and ε₂, with the free electrons' part, is 0.71. By axis, the lowest plasmons are: 0.92 eV across c and 0.73 eV along c.", "Up to 8 eV, the mean ε₂ of the transitions between bands has local peaks of 8.2 at 2.2 eV, 7.8 at 2.9 eV and 7.3 at 5.8 eV. For light polarised across c, the ε₂ of the transitions between bands is already over 1 at 0.3 eV, the lowest energy that is looked at, so no onset is given. But it falls under 1 higher up. Counting only energies below 5 eV, it stays there longest from 0.44 eV, and that stretch ends at 1.94 eV. It stays under 1 from the plasmon up to 1.94 eV, which is a clear window of 1.01 eV.", "At 633 nm, depending on the polarisation, it reflects 26% across c and 30% along c, a contrast of 3 points by the unrounded values.", "Between 0.5 and 5 eV, a small sphere of it in water absorbs with its most prominent peak at 0.76 eV, where its cross-section for each volume is 43 μm² per μm³ and ε is −3.3 + 1.3i for the polarisation that absorbs most. The sphere's plasmon needs ε₁ near −3.5 and a small ε₂.", "From 0.78 eV to 0.87 eV the crystal is hyperbolic: ε₁ is negative for one polarisation and positive for another, and in both larger in size than ε₂. The loss matters least at 0.82 eV, where ε is −1.9 + 1.0i across c and 1.5 + 0.72i along c. Its lower end is set by the positive ε₁, and just beyond it ε is 0.72 + 0.87i along c. Its upper end is set by the negative ε₁, and just beyond it ε is −0.72 + 0.83i across c.", "The remaining notes are on the crystal's structure and ground state.", "The Ru ions lie on a symmetry axis and, by a rough count from the net moment, may have their d level partly filled. Uniform strains that split it led to no clearly lower state, but no run started from a Jahn–Teller distortion that alternates from ion to ion. So r²SCAN could have missed a gap that needs such a distortion, or an order of the orbitals or charges.", "The ground state leaves out spin–orbit coupling, which is strong on Ru, and can change or remove the moments, and with them the order and any gap."]}, "run_times": {"this_property": ["r²SCAN single point with independent-particle optics (10 atoms, 1,024 k-points, 61 empty bands, spin-polarised): 28 min on 16 vCPUs (AMD EPYC)."]}}